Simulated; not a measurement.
{"series": "Loss of allyl from M(MeCp)(allyl) as a radical, in the gas", "what_changes": "the central atom, M", "about": "These values are gathered from the members' own records, and the series may have further members that aren't given here. A pair of members is compared in the methods that have both. The methods disagree on it if two put it in opposite orders, each by more than any stated margin, and it's otherwise too close to tell if one is within that margin. Signs are counted likewise. A percentage is null where the mean size is within the margin. Agreement between methods doesn't show that they're right.", "quantities": [{"quantity": "the reaction's enthalpy at 298 K, in kJ/mol", "methods_and_checks": ["Single points, in Gaussian bases, on PBE0-D3(BJ) structures, with shared vibrational and spin–orbit terms. CCSD(T) is in a triple-zeta basis, with MP2's correction to quadruple zeta. A member may never have been made. The check that follows covers only the members that are marked as within it. On 30 measured transition metals' bond enthalpies (nearly all to F, Cl or methyl, and none of them to Zr or Hf), ωB97M-V is off by a mean of 18 kJ/mol (4.8%), and passes the marks that were set beforehand."], "members": [{"member": "Ni(MeCp)(allyl)", "note": "ωB97M-V's reaction energy is 76 kJ/mol below CCSD(T)'s 378 (both electronic), so the main value is unsure. CCSD(T) is unsure for Ni(MeCp)(allyl), whose T1 diagnostic is 0.046. The DFT code warned of allyl in CCSD(T) (reference not lowest), so that method's value is less sure. Its own record has more doubts. ", "ωB97M-V": 288.9, "PBE0-D3(BJ)": 295.3, "r²SCAN-D4": 352.1, "ωB97M(2)": 422.3, "CCSD(T)": 365.3}, {"member": "Pd(MeCp)(allyl)", "note": "ωB97M-V's reaction energy is 49 kJ/mol below CCSD(T)'s 345 (both electronic), so the main value is unsure. The DFT code warned of allyl in CCSD(T) (reference not lowest), so that method's value is less sure.", "ωB97M-V": 279.7, "PBE0-D3(BJ)": 292.5, "r²SCAN-D4": 307.2, "ωB97M(2)": 327.5, "CCSD(T)": 329.2}], "agreement": {"margin": 4.0, "all methods": {"on_each_member's_sign": {"agree": 2, "disagree": 0}, "on_each_pair's_order": {"agree": 0, "disagree": 0, "too_close_to_tell": 1}}, "PBE0-D3(BJ) against ωB97M-V": {"on_each_member's_sign": {"agree": 2, "disagree": 0}, "on_each_pair's_order": {"agree": 0, "disagree": 0, "too_close_to_tell": 1}, "mean_difference": 9.6, "mean_absolute_difference_as_percent_of_the_mean_size": 3.4, "mean_absolute_difference_in_changes_between_members_as_percent_of_their_mean_size": 69.6}, "r²SCAN-D4 against ωB97M-V": {"on_each_member's_sign": {"agree": 2, "disagree": 0}, "on_each_pair's_order": {"agree": 1, "disagree": 0}, "mean_difference": 45.4, "mean_absolute_difference_as_percent_of_the_mean_size": 16.0, "mean_absolute_difference_in_changes_between_members_as_percent_of_their_mean_size": 388.0}, "ωB97M(2) against ωB97M-V": {"on_each_member's_sign": {"agree": 2, "disagree": 0}, "on_each_pair's_order": {"agree": 1, "disagree": 0}, "mean_difference": 90.6, "mean_absolute_difference_as_percent_of_the_mean_size": 31.9, "mean_absolute_difference_in_changes_between_members_as_percent_of_their_mean_size": 930.4}, "CCSD(T) against ωB97M-V": {"on_each_member's_sign": {"agree": 2, "disagree": 0}, "on_each_pair's_order": {"agree": 1, "disagree": 0}, "mean_difference": 63.0, "mean_absolute_difference_as_percent_of_the_mean_size": 22.1, "mean_absolute_difference_in_changes_between_members_as_percent_of_their_mean_size": 292.4}}}]}